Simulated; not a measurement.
{"formula": "TiMn4Ga", "space_group": "C2/m", "property": "magnetic ground state among collinear orders", "method": {"name": "r²SCAN", "program": "dft", "known_error": "On metals of V to Ni other than oxides and halides in our tests, it told rightly whether a magnet has a net moment or is an antiferromagnet in 82 of 96, made strong magnets' net moments 14% too large on average, and gave moments to 13 of 22 that have no magnetic order. Its competing phases and elements may have used any of our builds. Put on one zero, their energies agreed within 0.13 meV per atom in nine of ten, but about one magnetic run in fifty ended in another state."}, "notes": ["The moments are spins alone, and a site's is that within a sphere whose radius is about 0.4 of its atom's shortest bond.", "A label such as Mn1 counts that element's sites, in the structure's order.", "Plain r²SCAN's moments in the antiferromagnetic metals that we tested were about right where the measured ones are large, but 1 to 2 μB too high where those are about 2 μB or less. Plain r²SCAN also gives moments, small or large, to many metals that have no magnetic order.", "r²SCAN's large moments on Mn made several metals' volumes over 5% too large in our tests."], "caution": "Some of these results are doubtful; see the notes after them.", "structure": {"cell": {"a": 8.65, "b": 3.981, "c": 5.438, "beta": 110.91}, "sites": [["Ti", "2a", 0, 0, 0], ["Mn", "4i", 0.3379, 0, 0.1638], ["Mn", "4i", 0.3262, 0, 0.6563], ["Ga", "2c", 0, 0, 0.5]], "relaxed_in": "r²SCAN", "starting_structure": "a calculated one from the Alexandria database"}, "values": {"magnetic_order": "antiferromagnetic", "kind_of_order_is_decided_in_this_method": true, "net_moment_μB_per_formula_unit": 0.0, "site_moments_μB": {"Mn1": [3.48, -3.48], "Mn2": [3.57, -3.57], "Ga": [0.04, -0.04]}, "list_of_orders": [{"order": "the ground state's order (spins opposed in all of the Mn2–Mn2 pairs at 2.64 Å, 2/3 of the Mn1–Mn2 pairs at 2.72 Å and none of the Mn1–Mn1 pairs at 2.74 Å)", "energy_meV_per_magnetic_atom": -101}, {"order": "spins opposed in all of the Mn2–Mn2 pairs at 2.64 Å, 1/3 of the Mn1–Mn2 pairs at 2.72 Å and none of the Mn1–Mn1 pairs at 2.74 Å", "energy_meV_per_magnetic_atom": -85}, {"order": "spins opposed in all of the Mn2–Mn2 pairs at 2.64 Å, all of the Mn1–Mn2 pairs at 2.72 Å and all of the Mn1–Mn1 pairs at 2.74 Å", "energy_meV_per_magnetic_atom": -36}, {"order": "parallel spins on Mn1 and Mn2 with Ti opposed", "energy_meV_per_magnetic_atom": 0}]}, "ground_state": {"method": "r²SCAN", "program": "dft", "energy_above_hull_meV_per_atom": 36}, "notes_on_the_results": {"notes": ["By their coarse meshes of k-points, the list's energies can be several meV off.", "The crystal's relaxation moved far from the starting structure.", "Spins are opposed in all of the Mn2–Mn2 pairs at 2.64 Å and in 2/3 of the Mn1–Mn2 pairs at 2.72 Å.", "This is the lowest state found from 51 collinear starts. The list's distances and energies, per Mn, are from rougher runs with fewer k-points, on one structure close to the final one. With the two compared states relaxed and with the full k-points, this state lies 14.3 meV per Mn below the state that parallel spins led to. Some spins of a parallel start turned over by themselves, so there is no relaxed parallel state to compare with. In the list, the lowest state with parallel spins has a net 12.7 μB per formula unit, and the compared run has 2.6. The list leaves out further states, from −15.7 up."]}}